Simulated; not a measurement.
{"series": "The Ag–Ba system: Hall coefficients", "what_changes": "the structure, and the share of Ba where the formulas differ", "about": "These values are gathered from the members' own records, and the series may have further members that aren't given here. A pair of members is compared in the methods that have both. The methods disagree on it if two put it in opposite orders, each by more than any stated margin, and it's otherwise too close to tell if one is within that margin. Signs are counted likewise. A percentage is null where the mean size is within the margin. Agreement between methods doesn't show that they're right.", "quantities": [{"quantity": "the mean weak-field Hall coefficient at 295 K, for equal mean free paths, in 1e-10 m³/C", "methods_and_checks": ["Plane-wave PAW DFT, on perfect crystals at zero pressure, some of which may really be disordered, or stable only at another pressure or temperature. The main method is r²SCAN. Every method takes the main one's 0 K lattice. The transport is semiclassical, and the scattering isn't calculated: all states are assumed to have equal paths. The mean is a third of the Hall tensor's trace, and is negative for electrons. Our Hall coefficients missed their lab check, which was fixed beforehand for equal paths. In 15 nonmagnetic compounds at room temperature, two of them silicides and none an aluminide, the main method's differed from the measured ones by a median 59%, with one sign wrong, and 5 of 14 elements' signs were wrong too. For equal times the compounds' differed by 57%, with no sign wrong. With the phonons' own scattering they differed by 39%, with no sign wrong, in the 14 that gave a value. Most of the measurements are of films or were read off figures, and three doubtful ones were left out. Other studies of three of our worst misses, which we looked for only afterwards, differ from those used by up to tenfold and lie nearer to ours, so these figures may overstate our errors up to twofold."], "members": [{"member": "BaAg5 (P6/mmm)", "note": "For a field along at least one axis, the Hall coefficient's sign depends on the scattering. In r²SCAN its ρλ differs 2.3-fold between directions, so a polycrystal's Hall coefficient can lie far from this mean.", "r²SCAN": -2.77, "PBEsol": -2.94, "LAK": -3.28, "HSE06": -3.02, "r²SCAN with spin–orbit coupling": -3.13}, {"member": "BaAg2 (P6/mmm)", "r²SCAN": -7.63, "PBEsol": -7.51, "LAK": -7.96, "HSE06": -7.33, "r²SCAN with spin–orbit coupling": -7.65}, {"member": "BaAg (Pnma)", "note": "In HSE06 the program warned of a possible lower state, with a gap or unpaired spins, though true metals can get that warning too. None was searched for. The mean Hall coefficient's sign depends on the scattering: r²SCAN's for equal paths is the opposite of that for equal times, and so may be wrong. In r²SCAN its bands' parts of the mean Hall coefficient for equal paths nearly cancel, so unequal scattering could change even its sign.", "r²SCAN": -2.0, "PBEsol": -1.41, "LAK": -3.36, "HSE06": -2.22, "r²SCAN with spin–orbit coupling": -1.88}], "agreement": {"margin": 0.05, "all methods": {"on_each_member's_sign": {"agree": 3, "disagree": 0}, "on_each_pair's_order": {"agree": 2, "disagree": 1}}, "PBEsol against r²SCAN": {"on_each_member's_sign": {"agree": 3, "disagree": 0}, "on_each_pair's_order": {"agree": 3, "disagree": 0}, "mean_difference": 0.18, "mean_absolute_difference_as_percent_of_the_mean_size": 7.1, "mean_absolute_difference_in_changes_between_members_as_percent_of_their_mean_size": 13.5}, "LAK against r²SCAN": {"on_each_member's_sign": {"agree": 3, "disagree": 0}, "on_each_pair's_order": {"agree": 2, "disagree": 1}, "mean_difference": -0.733, "mean_absolute_difference_as_percent_of_the_mean_size": 17.7, "mean_absolute_difference_in_changes_between_members_as_percent_of_their_mean_size": 18.3}, "HSE06 against r²SCAN": {"on_each_member's_sign": {"agree": 3, "disagree": 0}, "on_each_pair's_order": {"agree": 3, "disagree": 0}, "mean_difference": -0.0567, "mean_absolute_difference_as_percent_of_the_mean_size": 6.2, "mean_absolute_difference_in_changes_between_members_as_percent_of_their_mean_size": 9.8}, "r²SCAN with spin–orbit coupling against r²SCAN": {"on_each_member's_sign": {"agree": 3, "disagree": 0}, "on_each_pair's_order": {"agree": 3, "disagree": 0}, "mean_difference": -0.0867, "mean_absolute_difference_as_percent_of_the_mean_size": 4.0, "mean_absolute_difference_in_changes_between_members_as_percent_of_their_mean_size": 8.5}}}, {"quantity": "the mean weak-field Hall coefficient at 295 K, for equal relaxation times, in 1e-10 m³/C", "methods_and_checks": ["Plane-wave PAW DFT, on perfect crystals at zero pressure, some of which may really be disordered, or stable only at another pressure or temperature. The main method is r²SCAN. Every method takes the main one's 0 K lattice. The transport is semiclassical, and the scattering isn't calculated: all states are assumed to have equal times. The mean is a third of the Hall tensor's trace, and is negative for electrons. Our Hall coefficients missed their lab check, which was fixed beforehand for equal paths. In 15 nonmagnetic compounds at room temperature, two of them silicides and none an aluminide, the main method's differed from the measured ones by a median 59%, with one sign wrong, and 5 of 14 elements' signs were wrong too. For equal times the compounds' differed by 57%, with no sign wrong. With the phonons' own scattering they differed by 39%, with no sign wrong, in the 14 that gave a value. Most of the measurements are of films or were read off figures, and three doubtful ones were left out. Other studies of three of our worst misses, which we looked for only afterwards, differ from those used by up to tenfold and lie nearer to ours, so these figures may overstate our errors up to twofold."], "members": [{"member": "BaAg5 (P6/mmm)", "note": "For a field along at least one axis, the Hall coefficient's sign depends on the scattering. In r²SCAN its ρλ differs 2.3-fold between directions, so a polycrystal's Hall coefficient can lie far from this mean.", "r²SCAN": -1.12, "PBEsol": -1.31, "LAK": -1.99, "HSE06": -1.37, "r²SCAN with spin–orbit coupling": -1.1}, {"member": "BaAg2 (P6/mmm)", "r²SCAN": -4.55, "PBEsol": -4.68, "LAK": -4.93, "HSE06": -4.47, "r²SCAN with spin–orbit coupling": -4.51}, {"member": "BaAg (Pnma)", "note": "In HSE06 the program warned of a possible lower state, with a gap or unpaired spins, though true metals can get that warning too. None was searched for. The mean Hall coefficient's sign depends on the scattering: r²SCAN's for equal paths is the opposite of that for equal times, and so may be wrong. In r²SCAN its bands' parts of the mean Hall coefficient for equal paths nearly cancel, so unequal scattering could change even its sign.", "r²SCAN": 1.75, "PBEsol": 1.45, "LAK": -0.177, "HSE06": 0.398, "r²SCAN with spin–orbit coupling": 1.92}], "agreement": {"margin": 0.05, "all methods": {"on_each_member's_sign": {"agree": 2, "disagree": 1}, "on_each_pair's_order": {"agree": 3, "disagree": 0}}, "PBEsol against r²SCAN": {"on_each_member's_sign": {"agree": 3, "disagree": 0}, "on_each_pair's_order": {"agree": 3, "disagree": 0}, "mean_difference": -0.207, "mean_absolute_difference_as_percent_of_the_mean_size": 8.4, "mean_absolute_difference_in_changes_between_members_as_percent_of_their_mean_size": 2.7}, "LAK against r²SCAN": {"on_each_member's_sign": {"agree": 2, "disagree": 1}, "on_each_pair's_order": {"agree": 3, "disagree": 0}, "mean_difference": -1.06, "mean_absolute_difference_as_percent_of_the_mean_size": 42.8, "mean_absolute_difference_in_changes_between_members_as_percent_of_their_mean_size": 24.6}, "HSE06 against r²SCAN": {"on_each_member's_sign": {"agree": 3, "disagree": 0}, "on_each_pair's_order": {"agree": 3, "disagree": 0}, "mean_difference": -0.507, "mean_absolute_difference_as_percent_of_the_mean_size": 22.7, "mean_absolute_difference_in_changes_between_members_as_percent_of_their_mean_size": 22.7}, "r²SCAN with spin–orbit coupling against r²SCAN": {"on_each_member's_sign": {"agree": 3, "disagree": 0}, "on_each_pair's_order": {"agree": 3, "disagree": 0}, "mean_difference": 0.0767, "mean_absolute_difference_as_percent_of_the_mean_size": 3.1, "mean_absolute_difference_in_changes_between_members_as_percent_of_their_mean_size": 2.4}}}, {"quantity": "the transverse magnetoresistance at 295 K, in 10 T and for a path of 10 nm, in %", "methods_and_checks": ["Plane-wave PAW DFT, on perfect crystals at zero pressure, some of which may really be disordered, or stable only at another pressure or temperature. The main method is r²SCAN. Every method takes the main one's 0 K lattice. The transport is semiclassical, and the scattering isn't calculated: all states are assumed to have equal paths. It's a mean over three axes at right angles, and has no lab check."], "members": [{"member": "BaAg5 (P6/mmm)", "r²SCAN": 4.0, "PBEsol": 3.9, "LAK": 4.2, "HSE06": 3.9, "r²SCAN with spin–orbit coupling": 3.7}, {"member": "BaAg2 (P6/mmm)", "r²SCAN": 1.2, "PBEsol": 1.2, "LAK": 1.2, "HSE06": 1.2, "r²SCAN with spin–orbit coupling": 1.1}, {"member": "BaAg (Pnma)", "note": "In HSE06 the program warned of a possible lower state, with a gap or unpaired spins, though true metals can get that warning too. None was searched for.", "r²SCAN": 2.8, "PBEsol": 2.6, "LAK": 3.3, "HSE06": 2.5, "r²SCAN with spin–orbit coupling": 3.5}], "agreement": {"margin": 0.01, "all methods": {"on_each_member's_sign": {"agree": 3, "disagree": 0}, "on_each_pair's_order": {"agree": 3, "disagree": 0}}, "PBEsol against r²SCAN": {"on_each_member's_sign": {"agree": 3, "disagree": 0}, "on_each_pair's_order": {"agree": 3, "disagree": 0}, "mean_difference": -0.1, "mean_absolute_difference_as_percent_of_the_mean_size": 3.7, "mean_absolute_difference_in_changes_between_members_as_percent_of_their_mean_size": 7.1}, "LAK against r²SCAN": {"on_each_member's_sign": {"agree": 3, "disagree": 0}, "on_each_pair's_order": {"agree": 3, "disagree": 0}, "mean_difference": 0.233, "mean_absolute_difference_as_percent_of_the_mean_size": 8.8, "mean_absolute_difference_in_changes_between_members_as_percent_of_their_mean_size": 17.9}, "HSE06 against r²SCAN": {"on_each_member's_sign": {"agree": 3, "disagree": 0}, "on_each_pair's_order": {"agree": 3, "disagree": 0}, "mean_difference": -0.133, "mean_absolute_difference_as_percent_of_the_mean_size": 5.0, "mean_absolute_difference_in_changes_between_members_as_percent_of_their_mean_size": 10.7}, "r²SCAN with spin–orbit coupling against r²SCAN": {"on_each_member's_sign": {"agree": 3, "disagree": 0}, "on_each_pair's_order": {"agree": 3, "disagree": 0}, "mean_difference": 0.1, "mean_absolute_difference_as_percent_of_the_mean_size": 13.8, "mean_absolute_difference_in_changes_between_members_as_percent_of_their_mean_size": 35.7}}}]}